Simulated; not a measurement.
{"formula": "Na3Ca2NbO6", "space_group": "Fddd", "property": "relaxed structure and formation energy", "method": {"name": "r²SCAN", "program": "dft", "known_error": "On oxides and halides in our tests, it missed measured formation enthalpies by 0.07 eV per atom and volumes by 1% on average. Its competing phases and elements may have used any of our builds. Put on one zero, their energies agreed within 0.13 meV per atom in nine of ten, but about one magnetic run in fifty ended in another state."}, "notes": ["A learned potential took the relaxation's first steps, and DFT finished it. No distortion of lower symmetry was looked for, except any that an order of spins or orbitals brings, so the crystal may be unstable against one.", "The hull is built from a list of measured and predicted phases of these elements, in the same method. Most of those were relaxed by a learned potential and then loosely by DFT, which in a few left the potential's cell as it was.", "In our tests the cohesive energies of 22 transition metals missed by 0.4 eV per atom on average, and a compound carries its elements' errors in proportion.", "A label such as Na1 counts that element's sites, in the structure's order.", "The formation energy is relative to bcc Na, fcc Ca, bcc Nb and O₂ molecules.", "Our list of phases has no other structure of this formula, so none was compared.", "In a wide-gap oxide of Ti, V, Nb, Ta, Mo or W, the gap in r²SCAN is typically 0 to 15% below the measured edge of absorption, by our tests."], "structure": {"origin_choice": 2, "cell": {"a": 6.573, "b": 9.45, "c": 19.595}, "sites": [["Na", "8a", 0.125, 0.125, 0.125], ["Na", "16g", 0.125, 0.125, 0.2885], ["Ca", "16g", 0.125, 0.125, 0.4557], ["Nb", "8b", 0.125, 0.125, 0.625], ["O", "16f", 0.125, 0.412, 0.125], ["O", "32h", 0.0911, 0.3711, 0.8012]], "relaxed_in": "r²SCAN", "before_relaxation": {"source": "a guess, made by putting other elements into another crystal's structure, and relaxing or resizing it with learned potentials", "space_group": "Fddd", "origin_choice": 2, "cell": {"a": 6.575, "b": 9.44, "c": 19.573}, "sites": [["Na", "8a", 0.125, 0.125, 0.125], ["Na", "16g", 0.125, 0.125, 0.2885], ["Ca", "16g", 0.125, 0.125, 0.4557], ["Nb", "8b", 0.125, 0.125, 0.625], ["O", "16f", 0.125, 0.4117, 0.125], ["O", "32h", 0.0917, 0.3713, 0.8012]]}}, "values": {"formation_energy_eV_per_atom": -2.707, "energy_above_hull_meV_per_atom": 0, "cohesive_energy_eV_per_atom": 5.28, "band_gap_eV": 4.23, "gap_is_direct": false, "least_direct_gap_eV": 4.3, "density_g_per_cm3": 3.69, "volume_Å3_per_atom": 12.68, "magnetic_order": "none", "dimensions_of_bonding": 3, "is_polar": false, "nearest_neighbours_Å": {"Nb–O": 2.01, "Ca–O": 2.31, "Na–O": 2.36}, "neighbours": {"Na1": "6 O (4 at 2.36 and 2 at 2.71 Å) [NaO₆ octahedron, uneven bonds, angles 76 to 104°]", "Na2": "6 O (2 at 2.39, 2 at 2.42 and 2 at 2.56 Å) [NaO₆ octahedron, angles 74 to 99°]", "Ca": "6 O (2 at 2.31, 2 at 2.34 and 2 at 2.35 Å) [CaO₆ octahedron, angles 74 to 100°]", "Nb": "6 O (2 at 2.01 and 4 at 2.03 Å) [NbO₆ octahedron]", "O1": "1 Nb at 2.01 Å, 2 Ca at 2.31 Å and 3 Na (2 at 2.39 and 1 at 2.71 Å)", "O2": "1 Nb at 2.03 Å, 2 Ca at 2.34 and 2.35 Å and 3 Na (1 at 2.36, 1 at 2.42 and 1 at 2.56 Å)"}, "shortest_distances_of_other_pairs_Å": {"Na–Na": 3.2, "Na–Ca": 3.28, "Ca–Nb": 3.28, "Na–Nb": 3.29, "Ca–Ca": 3.36}, "lowest_mixture_of_other_formulas": [{"formula": "Na3NbO4", "space_group": "C2/m", "share_of_atoms": 0.667, "formation_energy_eV_per_atom": -2.438, "structure_is_from": "the Materials Project"}, {"formula": "CaO", "space_group": "Fm-3m", "share_of_atoms": 0.333, "formation_energy_eV_per_atom": -3.219, "structure_is_from": "the Materials Project"}], "energy_above_that_mixture_meV_per_atom": -9}, "notes_on_the_results": {"notes": ["Through its 6 O, Na1 shares edges with 6 Na, 4 Ca and 2 Nb, and corners with 4 Ca and 2 Nb. Through its 6 O, Na2 shares edges with 5 Na, 5 Ca and 2 Nb, and corners with 2 Na (Na–O–Na 163°), 2 Ca and 2 Nb. Through its 6 O, Ca shares edges with 7 Na, 2 Ca and 3 Nb, and corners with 4 Na and 2 Ca (Ca–O–Ca 163°). Through its 6 O, Nb shares edges with 6 Na and 6 Ca, and corners with 6 Na.", "The relaxed crystal is itself among the listed phases, one built by analogy with a form of Na₃Ca₂BiO₆.", "No moments survive from a start with parallel spins.", "The band gap is indirect, from the zone-boundary point k = (0, 1, 1) to Γ. The least direct gap lies at Γ. Here k is in the reciprocal axes of the conventional cell."]}, "run_times": {"relaxation_and_ground_state": ["The learned potential PET-MAD, first guess at the structure, which DFT may not use (24 atoms): 11 s on 4 vCPUs (Intel Xeon).", "r²SCAN single point (24 atoms, 32 k-points, spin-polarised): 23 s on 4 vCPUs (Intel Xeon).", "r²SCAN single point (24 atoms, 135 k-points): 5 s on 16 vCPUs (AMD EPYC).", "r²SCAN relaxation (24 atoms, 32 k-points, 5 steps): 5 s on 16 vCPUs (Intel Xeon).", "r²SCAN single point with band energies (24 atoms, 32 k-points, bands at 64 k-points): 11 s on 16 vCPUs (Intel Xeon).", "r²SCAN single point with band energies, 2 runs (24 atoms, 32 k-points): 9 s (bands at 15 k-points) and 17 s (bands at 10 k-points) on 4 vCPUs.", "Together these used 9.6 vCPU-minutes."]}}